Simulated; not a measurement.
{"formula": "NaLaSn2Se4", "space_group": "P2/m", "property": "effective masses", "method": {"name": "r²SCAN+rVV10 without spin–orbit coupling or phonons, as the bare bands' conductivity masses, averaged over each edge's carriers at 300 K", "program": "The DFT code and BoltzTraP2 26.3.1", "known_error": "In our tests against HSE06 with spin–orbit coupling, r²SCAN's mean masses were 8% off for the electrons of 12 semiconductors and 13% off for the holes of nine, which were mostly too light."}, "notes": ["A carrier's mass is the harmonic mean over directions.", "The distance to the next band is the least at one k-point, among the states within 0.1 eV of the edge.", "Spin–orbit coupling on its heavy atoms can change the masses markedly.", "Coordinates of k are in the reciprocal axes of the conventional cell.", "The remaining notes are on the crystal's structure and ground state.", "The gap in r²SCAN+rVV10 is typically 20 to 30% too narrow, by our tests."], "values": {"electron_mass_mₑ": 0.61, "electron_masses_by_direction_mₑ": {"along b": 0.3, "at 17° from [101]": 0.77, "at 15° from [10−1]": 3.7}, "electron_density_of_states_mass_mₑ": 0.95, "effective_density_of_conduction_states_at_300_K_per_cm3": 2.3e+19, "conduction_bottom_at": "zone-boundary point k = (0, 0, 0.5)", "distance_to_the_next_conduction_band_eV": 0.4, "hole_mass_mₑ": 0.58, "hole_masses_by_direction_mₑ": {"at 9° from c": 0.34, "at 9° from the normal to the bc plane": 0.64, "along b": 1.6}, "hole_density_of_states_mass_mₑ": 0.57, "effective_density_of_valence_states_at_300_K_per_cm3": 1.1e+19, "valence_top_at": "zone-boundary point k = (0, 0, 0.5)", "distance_to_the_next_valence_band_eV": 0.68}, "structure": {"cell": {"a": 7.253, "b": 4.283, "c": 7.509, "beta": 108.73}, "sites": [["Na", "1a", 0, 0, 0], ["La", "1e", 0.5, 0.5, 0], ["Sn", "1f", 0, 0.5, 0.5], ["Sn", "1g", 0.5, 0, 0.5], ["Se", "2m", 0.2521, 0, 0.7529], ["Se", "2n", 0.255, 0.5, 0.2504]], "relaxed_in": "r²SCAN+rVV10", "starting_structure": "a calculated one from the Alexandria database"}, "ground_state": {"method": "r²SCAN+rVV10", "program": "dft", "energy_above_hull_meV_per_atom": 74, "magnetic_order": "none"}, "run_times": {"this_property": ["r²SCAN+rVV10 single point with band energies (8 atoms, 48 k-points, bands at 72 k-points): 26 s on 4 vCPUs (Intel Xeon).", "r²SCAN+rVV10 single point with band energies, 4 runs (8 atoms, 48 k-points): from 9 s (bands at 279 k-points) to 14 s (bands at 320 k-points) on 16 vCPUs (Intel Xeon), summing to 45 s.", "BoltzTraP2, band interpolation and Boltzmann transport (8 atoms, 3 bands, 569 irreducible k-points): 8 s on 4 vCPUs (AMD EPYC).", "Together these used 14 vCPU-minutes."]}}